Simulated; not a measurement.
{"formula": "Ba8PN3Br4", "space_group": "R-3m", "property": "relaxed structure and formation energy", "method": {"name": "r²SCAN+rVV10", "program": "dft"}, "notes": ["A learned potential took the relaxation's first steps, and DFT finished it. No distortion of lower symmetry was looked for, except any that an order of spins or orbitals brings, so the crystal may be unstable against one.", "The hull is built from a list of measured and predicted phases of these elements, in the same method. Most of those were relaxed by a learned potential and then loosely by DFT, which in a few left the potential's cell as it was.", "A label such as Ba1 counts that element's sites, in the structure's order.", "Our list of phases has no other structure of this formula, so none was compared.", "The gap in r²SCAN+rVV10 is typically 20 to 30% too narrow, by our tests."], "caution": "Some of these results are doubtful; see the notes after them.", "values": {"formation_energy_eV_per_atom": -1.54, "energy_above_hull_meV_per_atom": 44, "cohesive_energy_eV_per_atom": 4.14, "band_gap_eV": 1.19, "density_g_per_cm3": 5.01, "volume_Å3_per_atom": 30.88, "magnetic_order": "none", "dimensions_of_bonding": 3, "is_polar": false, "nearest_neighbours_Å": {"Ba–N": 2.82, "Ba–P": 3.04, "Ba–Br": 3.33}, "neighbours": {"Ba1": "3 N at 2.88 Å and 3 Br at 3.46 Å [BaN₃Br₃ octahedron, angles 76 to 95°]", "Ba2": "2 N at 2.82 Å, 1 P at 3.04 Å and 3 Br (1 at 3.33 and 2 at 3.52 Å) [BaN₂PBr₃ octahedron, angles 74 to 98°]", "P": "6 Ba at 3.04 Å", "N": "6 Ba (4 at 2.82 and 2 at 2.88 Å)", "Br1": "6 Ba at 3.33 Å", "Br2": "6 Ba (2 at 3.46 and 4 at 3.52 Å)"}, "shortest_distances_of_other_pairs_Å": {"Ba–Ba": 3.78}, "lowest_mixture_of_other_formulas": [{"formula": "Ba2NBr", "space_group": "R-3m", "share_of_atoms": 0.75, "formation_energy_eV_per_atom": -1.494, "structure_is_from": "the Materials Project"}, {"formula": "Ba2PBr", "space_group": "R-3m", "share_of_atoms": 0.25, "formation_energy_eV_per_atom": -1.852, "structure_is_by_analogy": true}], "energy_above_that_mixture_meV_per_atom": 44}, "structure": {"cell": {"a": 8.51, "c": 23.632}, "sites": [["Ba", "6c", 0, 0, 0.27], ["Ba", "18h", 0.1546, 0.8454, 0.6025], ["P", "3a", 0, 0, 0], ["N", "9e", 0.5, 0, 0], ["Br", "3b", 0, 0, 0.5], ["Br", "9d", 0.5, 0, 0.5]], "relaxed_in": "r²SCAN+rVV10", "before_relaxation": {"source": "a calculated one from the Alexandria database", "space_group": "R-3m", "cell": {"a": 8.661, "c": 23.978}, "sites": [["Ba", "6c", 0, 0, 0.2704], ["Ba", "18h", 0.1558, 0.8442, 0.6028], ["P", "3a", 0, 0, 0], ["N", "9e", 0.5, 0, 0], ["Br", "3b", 0, 0, 0.5], ["Br", "9d", 0.5, 0, 0.5]]}}, "notes_on_the_results": {"notes": ["Through its 3 N and 3 Br, Ba1 shares edges with 12 Ba, and corners with 6 Ba (Ba–N/Br–Ba 180°). Through its 1 P, 2 N and 3 Br, Ba2 shares edges with 12 Ba, and corners with 6 Ba (Ba–N/P/Br–Ba 180°).", "The formation energy is relative to bcc Ba, black P (measured enthalpies usually start from red P or else from white P, which lies higher), N₂ molecules and solid Br₂.", "No moments survive from a start with parallel spins.", "Whether the band gap is direct is left open, since the calculated cell is nearly 4 copies of a smaller one, whose bands it folds together."], "on_the_method": {"known_error": "On compounds with a large volume per atom in our tests, it missed measured formation enthalpies by 0.06 eV per atom and volumes by 1.7% on average. Its competing phases and elements may have used any of our builds. Put on one zero, their energies agreed within 0.13 meV per atom in nine of ten, but about one magnetic run in fifty ended in another state."}}, "run_times": {"relaxation_and_ground_state": ["The learned potential PET-MAD, first guess at the structure, which DFT may not use (16 atoms): 17 s on 4 vCPUs (AMD EPYC).", "r²SCAN+rVV10 single point (16 atoms, 25 k-points, spin-polarised): 48 s on 4 vCPUs (Intel Xeon).", "r²SCAN+rVV10 single point (16 atoms, 108 k-points): 10 s on 16 vCPUs (Intel Xeon).", "r²SCAN+rVV10 relaxation (16 atoms, 25 k-points, 5 steps): 7 s on 16 vCPUs (Intel Xeon).", "r²SCAN+rVV10 single point with band energies (16 atoms, 25 k-points, bands at 35 k-points): 13 s on 16 vCPUs (Intel Xeon).", "r²SCAN+rVV10 single point with band energies (16 atoms, 25 k-points, bands at 3 k-points): 14 s on 4 vCPUs (Intel Xeon).", "Together these used 13 vCPU-minutes."]}}